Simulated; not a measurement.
{"formula": "Y3VPd12", "space_group": "P4/mmm", "property": "Bader charges", "method": {"name": "r²SCAN, with Bader's analysis of the density", "program": "our DFT code", "known_error": "In our tests on over 100 crystals, our DFT code's and VASP's mean charges of an element differed by 0.01 e in the median, and by about 0.3 e at most, in perchlorates, where our DFT code's match a calculation with all the electrons."}, "notes": ["Sites are numbered by element in the order of the structure's list, and are given only where an element's atoms differ by 0.05 e or more.", "A Bader charge is not an oxidation state: in a salt it's usually smaller, and in an alloy it also counts how the atoms share the space.", "Our own script averages the atoms' charges, and gives any maximum of the density on a bond between two like atoms of a non-metal or metalloid to those atoms.", "Electrons between the atoms, as in an electride, count as an atom's unless the density has a maximum there.", "The remaining notes are on the crystal's structure and ground state.", "r²SCAN can give a metal moments that are too large, or that the real one lacks, and can choose the wrong order."], "structure": {"cell": {"a": 4.042, "c": 16.158}, "sites": [["Y", "1a", 0, 0, 0], ["Y", "2g", 0, 0, 0.2554], ["V", "1b", 0, 0, 0.5], ["Pd", "1c", 0.5, 0.5, 0], ["Pd", "1d", 0.5, 0.5, 0.5], ["Pd", "2h", 0.5, 0.5, 0.2583], ["Pd", "4i", 0, 0.5, 0.1288], ["Pd", "4i", 0, 0.5, 0.3878]], "relaxed_in": "r²SCAN", "starting_structure": "a calculated one from the Alexandria database"}, "values": {"mean_charges_e": {"Y": 1.73, "V": 1.28, "Pd": -0.54}, "charges_of_unlike_sites_e": {"Pd1": -0.6, "Pd2": -0.33, "Pd3": -0.6, "Pd4": -0.57, "Pd5": -0.51}, "mean_basin_volumes_Å3": {"Y": 13.1, "V": 10.4, "Pd": 17.9}}, "ground_state": {"method": "r²SCAN", "program": "our DFT code", "energy_above_hull_meV_per_atom": 7, "magnetic_order": "antiferromagnetic"}, "run_times": {"this_property": ["Our DFT code, r²SCAN single point with Bader charges (32 atoms, 324 k-points, spin-polarised): 4.7 min on 16 vCPUs (Intel Xeon)."]}}